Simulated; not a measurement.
{"step": "Al(CH3)* → Al* + CH3*", "covered_by": "C*, 13 in the cell, or 9.3 a nm²", "face": "Al₃Ta(110)", "about": "Part of a network of reactions for the thermal atomic layer deposition of Al3Ta on itself. The slab was cut from the crystal at rev-vdW-DF2's lattice (a = 3.846, c = 8.550 Å), and is 8.1 Å thick, with its lowest 57% of atoms held and Al outermost. In rev-vdW-DF2 it had the lowest surface energy of 23 endings of 9 low-index faces that aren't polar, each in its smallest cell, at chemical potentials midway between those of the film's equilibria with its two neighbouring solids. In rev-vdW-DF2's tests of this slab with Cl, CO and an adatom, a finer k-mesh than the energies' moved an energy of adsorption by up to 0.01 eV (0.7%), a wider cell (where the site was the same) by 0.01 eV (0.6%), and more held layers by 0.04 eV (2.3%), where the percentages are of those energies' mean size.", "method": "Plane-wave PAW DFT in our DFT code. rev-vdW-DF2 made the structures and vibrations, from starts that learned potentials proposed, and r²SCAN+rVV10, optB88-vdW and RPBE are single points on those structures. optB88-vdW is close kin to rev-vdW-DF2, so their agreement shows little. RPBE has no dispersion, so it binds large fragments too weakly, to the slab and to each other. A star marks what is adsorbed. Energies are electronic, with no zero-point energy unless they say so. PET-MAD ran with D3 dispersion. The slab is Al66Ta18, with its lowest 48 atoms held, in a cell of 1.40 nm² by 25 Å, with a dipole correction. Its k-mesh is 2×2 shifted for structures and 3×3 for energies, which are extrapolated from a Gaussian smearing of 0.2 eV. Each energy had a search for lower electronic states. rev-vdW-DF2's also tested for a magnet, and the other methods have spin only where it found one. In a bond or a structure the slab's atoms are marked (s) and the layer's (l), and z is from the slab's highest atom under the layer alone. Atoms count as bonded within 1.22 times the sum of their covalent radii plus 0.1 Å, and hollows of different stacking aren't told apart. Wavenumbers are with the slab held still, so by the reduced mass the stretch of a bond to one of its atoms is too low, by up to about half where that atom is much the lighter. The layer is held still too, so the stretch of a heavy atom's bond to one of its light atoms can be several times too low. The layer's copies are spectators, and whatever the equation names is added to them. Every structure has that same count, which stay whole on the slab but are arranged anew, and its energy is taken against the layer alone, as its own search arranged it, which needn't be the lowest way. What is added can squeeze the spectators into the rest of a small cell, which can cost more than on a wide face at this coverage. Only a metal atom that is added, bare or in a complex, may bond to spectators, and not if one of its ligands is their like. Any other bond to one counts as another species, and so as another step. Whether such a layer would form, or last at a process's temperature, isn't tested here. Each reactant and product is at its lowest found, in a cell of its own with the whole layer.", "the_layer_alone_in_rev-vdW-DF2": {"copies_by_their_bonds": {"C to 4 Al and 1 Ta": 7, "C to 3 Al and 1 Ta": 4, "C to 5 Al and 2 Ta": 1, "C to 4 Al and 2 Ta": 1}, "copies_under_a_slab_atom": 6, "it_rebuilds_the_face": "It moves atoms of the slab by up to about 1.7 Å."}, "search": "The learned potential PET-MAD began 18 scans and 40 guesses with the bonds half made, tried tops in 64 further arrangements of the spectators, and refined the lowest. DFT tried 1 of its lowest paths, and a lower one may exist. Moves between sites, of the spectators too, are taken to be faster than the step.", "known_errors": ["Against 15 barriers of small molecules on Ru, Rh, Ir and NiAl, derived from measurements (three are those of functionals that match molecular beams, one of them RPBE), the mean absolute error was 0.41 eV (46% of the mean size) in rev-vdW-DF2, 0.50 (55%) in r²SCAN+rVV10, 0.35 (39%) in optB88-vdW and 0.16 (18%) in RPBE. On average rev-vdW-DF2 put the 7 from the gas 0.56 eV (77%) too low, the 5 splittings on the surface 0.29 eV (31%) too low and the 3 recombinations 0.28 eV (22%) too high. In rev-vdW-DF2, 29 differences between them of over 0.2 eV (0.87 on average) were 58% off, and 86% had the right sign. So rev-vdW-DF2 missed our pass mark (0.2 eV and 25%, with differences under 50% off and 85% right in sign). RPBE met it. Trends between faces are barely tested. No measured case had a halogen, a precursor or a large ligand, or was on Mo or a silicide.", "In all 26 whole reactions that were checked against tabulated enthalpies (of metal halides, carbonyls and RuO₄), all four methods put the way from the gaseous precursor to the film too far uphill, by a mean 1.6 to 1.9 eV a molecule (47% to 57% of the mean size). Their spread doesn't show this error, and how it's shared among the steps is unknown.", "That check is of clean faces. Among spectators only two values were checked, water's binding among O on Ru and CO's barrier to burning among O on Rh (with 0.44 of a layer, against the measured 0.5), and the mean absolute error was 0.18 eV (20% of the mean size) in rev-vdW-DF2, 0.33 (37%) in r²SCAN+rVV10, 0.18 (21%) in optB88-vdW and 0.27 (30%) in RPBE. These are too few for a pass.", "A lower arrangement may exist. A fragment that is no step's reactant has seldom had such a start.", "Of 161 random states and tops on covered faces, a search twice as long from another seed found one lower by over 0.1 eV for 29 (18%), by 1.12 eV at most, and only a higher one for 25. It found one for 1 of the 2 that had none.", "In 14 random cases with no spin in the narrower cells, VASP's r²SCAN+rVV10 gave the saddles' heights over their two ends within 0.008 eV of this program's on average (1.0% of their mean size), and 0.04 eV at worst."], "outcome": "The top is a saddle that was converged on DFT's forces, with a negative curvature along its mode. DFT relaxations from its two sides gave the structures before and after it. Those could stop at 0.05 eV/Å, so either may be a shelf and no true minimum.", "top_above_the_reactants_eV": {"covered": {"rev-vdW-DF2": 0.01, "r²SCAN+rVV10": -0.15, "optB88-vdW": 0.1, "RPBE": 0.38, "range": "0.53 eV, 331% of their mean size (0.25 eV without RPBE)"}, "clean": {"rev-vdW-DF2": 0.55, "r²SCAN+rVV10": 0.65, "optB88-vdW": 0.56, "RPBE": 0.62}}, "top_above_the_products_eV": {"covered": {"rev-vdW-DF2": 0.54, "r²SCAN+rVV10": 0.4, "optB88-vdW": 0.63, "RPBE": 0.82, "range": "0.42 eV, 70% of their mean size (0.23 eV without RPBE)"}, "clean": {"rev-vdW-DF2": 0.61, "r²SCAN+rVV10": 0.58, "optB88-vdW": 0.65, "RPBE": 0.67}}, "reaction_energy_eV": {"covered": {"rev-vdW-DF2": -0.53, "r²SCAN+rVV10": -0.55, "optB88-vdW": -0.53, "RPBE": -0.44, "range": "0.11 eV, 21% of their mean size (0.02 eV without RPBE)", "signs": "agree"}, "clean": {"rev-vdW-DF2": -0.06, "r²SCAN+rVV10": 0.07, "optB88-vdW": -0.09, "RPBE": -0.04}}, "rise_of_the_top_from_the_clean_face_eV": {"rev-vdW-DF2": -1.34, "r²SCAN+rVV10": -1.66, "optB88-vdW": -1.24, "RPBE": -1.04, "range": "0.62 eV, 47% of their mean size (0.42 eV without RPBE)", "signs": "agree"}, "rates": {"about": "By transition-state theory, at kT/h over the highest in free energy of the top and the two sides, with no tunnelling, diffusion or count of equivalent paths. Where two fragments meet, a constant is per site, and is to be multiplied by both coverages. The adsorbate's atoms vibrate harmonically on a rigid slab, with imaginary modes and those under 50 cm⁻¹ raised to that, which understates the entropy of what is loosely bound. They leave out the layer's own vibrations and the entropy of its arrangements.", "°C": [200, 300, 400], "forward": {"rev-vdW-DF2_zero_point_change_to_the_top_eV": -0.02, "rev-vdW-DF2_prefactor_over_the_top_at_300_°C_per_s": "1.2e+12", "log10_rate_constant_per_s": {"rev-vdW-DF2": [12.2, 12.2, 12.2], "r²SCAN+rVV10": [13.0, 13.1, 13.1], "optB88-vdW": [11.3, 11.4, 11.5], "RPBE": [8.3, 9.0, 9.4], "range": [4.7, 4.1, 3.7], "range_without_RPBE": [1.7, 1.7, 1.6]}}, "backward": {"rev-vdW-DF2_zero_point_change_to_the_top_eV": -0.02, "rev-vdW-DF2_prefactor_over_the_top_at_300_°C_per_s": "2.2e+12", "log10_rate_constant_per_s": {"rev-vdW-DF2": [6.8, 7.7, 8.4], "r²SCAN+rVV10": [7.4, 8.5, 9.3], "optB88-vdW": [5.8, 7.0, 7.8], "RPBE": [3.7, 5.3, 6.3], "range": [3.7, 3.2, 3.0], "range_without_RPBE": [1.6, 1.5, 1.5]}}}, "in_rev-vdW-DF2": {"apart": {"Al(CH3)*": "Al to 5 Al; Al to a spectator's C (×2)", "Al*": "Al to 5 Al and 1 Ta; Al to a spectator's C (×3)", "CH3*": "C to 1 Al"}, "along_the_path": {"before": {"eV_against_the_top_on_the_structures_mesh": -0.01, "parting_Al1–C2_Å": 2.27, "bonded": "Al to 4 Al and 1 Ta; C to 1 Al; Al to a spectator's C"}, "top": {"eV_against_the_top_on_the_structures_mesh": 0.0, "parting_Al1–C2_Å": 2.56, "bonded": "Al to 4 Al and 1 Ta; C to 1 Al; Al to a spectator's C"}, "after": {"eV_against_the_top_on_the_structures_mesh": -0.21, "parting_Al1–C2_Å": 3.69, "bonded": "Al to 4 Al and 1 Ta; C to 2 Al; Al to a spectator's C"}}, "at_the_top": {"bonds_to_the_slab_Å": {"Al1–Al(s)": [2.52, 2.62, 2.72, 2.77], "Al1–Ta(s)": [2.83], "C2–Al(s)": [2.06]}, "own_bonds_Å": {"C2–H3": 1.11, "C2–H4": 1.11, "C2–H5": 1.1}, "bader_charge_e": "not given, as its basins were doubtful", "work_function_eV": {"the_layer_alone": 3.86, "with_it": 3.92}, "wavenumbers_cm-1": "66i 124 144 197 273 337 416 529 621 1180 1366 1389 2874 2914 2986", "to_the_nearest_spectators_Å": ["Al1–C(l) 1.98", "Al1–C(l) 3.68", "Al1–C(l) 3.82"], "structure_Å": "Al1 0.00 0.00 -0.22; C2 -0.98 1.95 1.11; H3 -0.86 2.98 1.50; H4 -0.24 1.38 1.70; H5 -1.98 1.58 1.40; Ta(s) -1.48 0.33 -2.61; Al(s) 1.28 0.81 -2.48; Al(s) -0.44 -2.42 -0.80; Al(s) 2.08 -1.41 -1.37; Al(s) -0.93 2.36 -0.90; C(l) -1.65 -0.92 -0.81; C(l) -2.68 1.95 -1.82; C(l) 2.79 2.03 -1.86"}}, "notes": ["Al(CH3)* is bound differently on the clean face (Al to 4 Al and 1 Ta), so the two faces' values are of unlike states.", "Where a top lies below the reactants or the products, the barrier is only the rise to the higher of those."], "notes_on_the_results": {"doubts": ["Al(CH3)*, with the layer, moves an atom of the slab by about 1.76 Å, so it doesn't simply lie on the face as that was cut.", "Al*, with the layer, moves an atom of the slab by about 1.89 Å, so it doesn't simply lie on the face as that was cut.", "CH3*, with the layer, moves an atom of the slab by about 1.72 Å, so it doesn't simply lie on the face as that was cut.", "The top, with the layer, moves an atom of the slab by about 1.8 Å, so it doesn't simply lie on the face as that was cut."]}, "run_times": ["a search for a fragment's layers with the learned potential PET-MAD (102 atoms): 2,537 s on 16 vCPUs (AMD EPYC).", "anneals by molecular dynamics, and relaxations with a learned potential, and not DFT (97 atoms): 112 s on one shared H100.", "relaxations with a learned potential, and not DFT (97 atoms): 2 s on one shared H100.", "rev-vdW-DF2 relaxation of a slab in our DFT code, 5 runs (97 atoms): 92 to 288 s each on 16 vCPUs (AMD EPYC, Intel Xeon).", "rev-vdW-DF2 single point on a slab in our DFT code, with a search for lower electronic states, 4 runs (97 to 102 atoms): 45 to 497 s each on 16 vCPUs (AMD EPYC, Intel Xeon).", "a search for a fragment's poses with the learned potential PET-MAD (89 atoms): 220 s on 16 vCPUs (Intel Xeon).", "a search for a step's saddles with the learned potential PET-MAD, 2 runs (89 to 102 atoms): 847 to 3,197 s each on 16 vCPUs (Intel Xeon).", "a search for a fragment's poses among spectators with the learned potential PET-MAD (102 atoms): 1,202 s on 16 vCPUs (Intel Xeon).", "rev-vdW-DF2 search for a saddle and its ends in our DFT code, with the learned potential PET-MAD choosing the steps (102 atoms): 1,531 s on 16 vCPUs (Intel Xeon).", "r²SCAN+rVV10 single point on a slab in our DFT code, with a search for lower electronic states, 2 runs (97 to 102 atoms): 151 to 309 s each on 16 vCPUs (AMD EPYC, Intel Xeon).", "optB88-vdW single point on a slab in our DFT code, with a search for lower electronic states, 2 runs (97 to 102 atoms): 51 s each on 16 vCPUs (AMD EPYC, Intel Xeon).", "RPBE single point on a slab in our DFT code, with a search for lower electronic states, 2 runs (97 to 102 atoms): 43 to 47 s each on 16 vCPUs (AMD EPYC).", "rev-vdW-DF2 force constants of an adsorbate by finite differences in our DFT code (102 atoms): 537 s on 16 vCPUs (AMD EPYC)."]}